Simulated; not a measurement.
{"formula": "Gd3ONSe2", "space_group": "C2/m", "property": "vacancy", "of": {"defect": "N vacancy", "charge": 0}, "method": {"name": "r²SCAN supercell, relaxed in a fixed cell", "program": "dft", "known_error": "In 25 pure metals the vacancy's energy was 0.3 eV from the measured one on average and up to 1.1 eV off, and five vacancies other than O's in compounds with a gap were 0.2 to 1.1 eV too low; no alloy or metallic compound was checked, and of magnetic compounds only two oxides, whose O vacancies were 0.3 and 0.9 eV too high."}, "notes": ["It is in an antiferromagnetic supercell of 140 atoms that repeats every 12.6 Å.", "In the compound the chemical potential of N is at most its element's, and wherever it is lower, the vacancy costs less by as much.", "This functional tends to spread electrons that may really be localised, with a distortion and a deep level, and no starting structure was made to localise a single one.", "Only the neutral defect was calculated, though in a crystal with a gap a charged one may cost less.", "The remaining notes are on the crystal's structure and ground state.", "The gap in r²SCAN is typically 20 to 30% too narrow, by our tests.", "r²SCAN can choose the wrong magnetic order, or give one to a crystal that really has none."], "caution": "The crystal's structure or ground state is in some doubt; see the notes after the results.", "values": {"formation_energy_with_its_atom_put_in_its_element_eV": 3.87, "the_same_with_no_atom_moved_eV": 4.43, "element_as": "N₂ molecules", "change_of_net_moment_muB": null}, "structure": {"cell": {"a": 15.625, "b": 3.953, "c": 9.8, "beta": 97.49}, "sites": [["Gd", "4i", 0.0448, 0, 0.2611], ["Gd", "4i", 0.1963, 0, 0.6745], ["Gd", "4i", 0.3912, 0, 0.054], ["O", "4i", 0.4647, 0, 0.8608], ["N", "4i", 0.0972, 0, 0.8115], ["Se", "4i", 0.2124, 0, 0.1504], ["Se", "4i", 0.3714, 0, 0.5267]], "relaxed_in": "r²SCAN", "starting_structure": "a calculated one from the Materials Project"}, "ground_state": {"method": "r²SCAN", "program": "dft", "energy_above_hull_meV_per_atom": 1, "magnetic_order": "antiferromagnetic", "kind_of_order_is_decided_in_this_method": false}, "notes_on_the_results": {"notes": ["Relaxing moves the nearest atoms: 4 Gd by 0.09 to 0.26 Å outwards.", "It has a net moment of 0.40 μB. This cell's electrons don't divide between the spins in whole numbers, as a lone defect's would, so its moment is unsure. The crystal's gap in r²SCAN is 2.23 eV, and the vacancy leaves 2.0 electrons in it, about 1.5 eV above the valence band, and 1.0 electrons in the conduction band or near it. Electrons or holes crowd the band of so small a cell, and an estimate of that, 0.03 eV, has been taken off the energy. Even so, the vacancy's energy can lie 0.5 eV from a lone one's.", "A learned potential (PET-OMat) gave DFT its first guess, and found no other low minimum by pushing the atoms around this vacancy.", "The remaining notes are on the crystal's structure and ground state.", "The magnetic order is undecided, since the lowest states are too close to rank with confidence."]}, "run_times": {"this_property": ["The learned potential PET-OMat, relaxations of a supercell with a vacancy (139 atoms, 1 defect position): 80 s on 16 vCPUs (AMD EPYC).", "r²SCAN relaxation in a fixed cell, 2 runs (3 k-points, spin-polarised): 2.8 min (140 atoms, 4 steps) and 5.3 min (139 atoms, 6 steps) on 16 vCPUs (AMD EPYC).", "r²SCAN single point, 5 runs (spin-polarised): from 10 s (28 atoms, 15 k-points) to 8.1 min (139 atoms, 9 k-points) on 16 vCPUs (AMD EPYC), summing to 16 min.", "Together these used 6.8 vCPU-hours.", "Its runs, timed or not, include those on the perfect crystal, but not any shared ones behind its element's energy."]}}